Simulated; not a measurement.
{"formula": "Ba2AlF7", "space_group": "C2/c", "property": "lattice thermal conductivity", "of": {"temperature_K": 600}, "method": {"name": "the phonons' Boltzmann equation with three-phonon, four-phonon and isotope scattering, and wave-like tunnelling between branches, on forces from r²SCAN", "program": "The DFT code, phono3py 4.13 and FourPhonon 1.3, with our own scripts for the force constants", "known_error": "In our tests near 300 K, some in PBEsol, crystals that were too anharmonic for this method or had imaginary modes came out at 0.3 to 4 times the measured value."}, "notes": ["The crystal is taken as perfectly ordered, and any mixing of its elements on one kind of site, as in a solid solution, would usually lower the conductivity, and greatly if their masses differ widely.", "An element's sites are numbered in the order in which the structure lists them.", "Wavevectors q are in the reciprocal axes of the conventional cell.", "The remaining notes are on the crystal's structure and ground state.", "The gap of a halide in r²SCAN is typically 25 to 35% too narrow, by our tests."], "caution": "Some of these results are doubtful; see the notes after them.", "structure": {"cell": {"a": 12.154, "b": 8.243, "c": 8.704, "beta": 132.98}, "sites": [["Ba", "8f", 0.1564, 0.1582, 0.218], ["Al", "4e", 0, 0.5865, 0.25], ["F", "4e", 0, 0.375, 0.25], ["F", "8f", 0.0951, 0.2929, 0.7113], ["F", "8f", 0.138, 0.0854, 0.4995], ["F", "8f", 0.1529, 0.4209, 0.028]], "relaxed_in": "r²SCAN", "starting_structure": "a calculated one from the Alexandria database"}, "values": {"conductivity_W_per_m_K": null}, "ground_state": {"method": "r²SCAN", "program": "dft", "energy_above_hull_meV_per_atom": 78, "magnetic_order": "none"}, "notes_on_the_results": {"notes": ["The conductivity isn't settled, since at 600 K the calculated widths of its phonons are on average 38.8% of their frequencies, counting none as over 100%, and we trust this perturbation theory only up to 8%. Without four-phonon scattering, whose calculated rates are unsure once they are so high, the mean width would be 20.6%. The fitted force constants give no imaginary phonon.", "The solution itself came to 0.62 W/(m K), as a mean over directions. That and the figures below may be far off, and count as no values. In our tests, crystals that were too anharmonic mostly came out at 0.4 to 0.9 times their measured conductivities, but CuI at 4 times. The force constants were fitted to the forces in 70 randomly displaced supercells, with Born charges found by perturbation theory with r²SCAN.", "By direction, the solution came to 0.59 W/(m K) along a, 0.56 along b and 0.66 along c, and its principal values are 0.56, 0.59 and 0.70. The lowest lies along b.", "The heat capacity is 2.48 MJ/(m³ K). In displacements as large as classical thermal motion's, the cubic forces are 27% of the harmonic ones. The strongest bonds set that figure, which says little of a loosely held atom. Over all the modes, most of which carry little heat, the phonons' widths are on average 38.8% of their frequencies, and would be 20.6% without four-phonon scattering. Four-phonon collisions make 48% of the scattering of those that carry the heat.", "Half of the heat is carried by phonons below 81 cm⁻¹, and nine tenths below 393, in a spectrum that reaches 754 and whose widest gap runs from 456 to 589. Half is carried by free paths of over 0.16 nm, in modes that hold 5.7% of the heat capacity. Half is carried by phonons that are faster than 1.4 km/s, and half by those that live longer than 0.13 ps. These medians follow whichever modes still carry the heat, so more scattering can raise them.", "By frequency, in steps of 100 cm⁻¹ from zero, the shares of the heat are 56, 16, 13, 7, 3, 0 and 3%, with 3% above 700. By branch, counted from the lowest at each wavevector, the first 6 carry 13, 15, 5, 3, 3 and 3%, and the other 54 together 57%.", "These are the 8 modes with the largest shares of the heat on this mesh of 350 wavevectors, each with its number of equivalent wavevectors, its frequency, speed and lifetime, and their joint share: branch 2 at q = (1/5, 0, 0), ×2, 18 cm⁻¹, 2.7 km/s, 1.5 ps, 2.4%; branch 2 at q = (1/5, 1/7, 0), ×4, 25 cm⁻¹, 2.7 km/s, 0.90 ps, 2.3%; branch 1 at q = (1/5, 0, 0), ×2, 15 cm⁻¹, 2.0 km/s, 1.6 ps, 1.5%; branch 1 at q = (1/5, 1/7, 0), ×4, 17 cm⁻¹, 1.9 km/s, 1.1 ps, 1.4%; branch 1 at q = (1/5, 1/7, −1/5), ×4, 14 cm⁻¹, 1.9 km/s, 1.1 ps, 1.4%; branch 1 at q = (0, 0, 1/5), ×2, 21 cm⁻¹, 1.9 km/s, 1.9 ps, 1.4%; branch 3 at q = (0, 1/7, 0), ×2, 22 cm⁻¹, 3.8 km/s, 0.59 ps, 1.3%; branch 2 at q = (2/5, 0, −1/5), ×2, 24 cm⁻¹, 2.2 km/s, 1.3 ps, 1.1%. The modes nearest Γ also stand for the longer waves that the mesh misses, so their shares, and those of the lowest frequencies, depend on the mesh. The four-phonon rates are sampled at random, so the lifetime and share of a mode that is scattered mostly that way can be far off.", "It would be 19% higher without four-phonon scattering, the same with one isotope of each element, and the same by relaxation times, which treat every collision as resisting the flow. Tunnelling between modes gives 89% of it, or 0.55 W/(m K), which is left out of the shares of the heat above. In grains of 100 nm, whose walls scatter every phonon, it is 0.62 W/(m K), or 100% as much. That includes 0.55 W/(m K) of tunnelling, which was calculated again with the walls' scattering added to the modes' widths. Of the heat in those grains, tunnelling aside, half is carried below 82 cm⁻¹ and nine tenths below 393, and the lowest three branches carry 33%. With tunnelling, the conductivity within such a grain is 0.59 W/(m K) along a, 0.56 along b and 0.65 along c. Tunnelling isn't calculated again for the mean values without four-phonon scattering and with one isotope of each element, but is held at 0.55 W/(m K).", "By the fitted force constants, the lowest optical mode at Γ is 31 cm⁻¹, with 59% of its kinetic energy on F (27% on F2 and 27% on F4) and 34% on Ba; and the lowest mode of the waves that double the cell, at q = (1/2, 1/2, 1/2), is 28 cm⁻¹, with 63% of its kinetic energy on Ba and 32% on F (12% on F4). Under 40 cm⁻¹ the fit can be off by tens of cm⁻¹, and can hide a weak instability. A mode can be low because its atoms are heavy, so these shares needn't show which atom is held most loosely.", "At 600 K its phonons are strongly damped. Heat then also shifts their frequencies, which is left out, and can change the value by a third or more.", "Its harmonic spectrum, by frozen waves, leaves it unsettled whether any mode is imaginary. The lowest came out at 11i cm⁻¹ at q = (2/3, 0, −2/3)."]}, "run_times": {"this_property": ["Drawing of randomly displaced supercells: 2 s on 4 vCPUs (AMD EPYC).", "r²SCAN single point, 42 runs: from 7 s (100 atoms, 2 k-points) to 18 s (100 atoms, 6 k-points) on 16 vCPUs (AMD EPYC), summing to 6.9 min.", "r²SCAN single point, 32 runs: from 11 s (60 atoms, 2 k-points) to 18 s (60 atoms, 4 k-points) on 4 vCPUs (AMD EPYC), summing to 8.2 min.", "r²SCAN DFPT permittivity and Born charges with their ground state (20 atoms, 3×3×3 k-mesh, further k-points of its own for the field's response): 11 s on 16 vCPUs (AMD EPYC).", "phono3py and FourPhonon, phonon Boltzmann transport with three-phonon scattering and randomly sampled four-phonon processes, after a fit of force constants to given forces (20 atoms, 350 three-phonon q-points): 5.7 min on 16 vCPUs (AMD EPYC).", "Together these used 4.0 vCPU-hours."]}}